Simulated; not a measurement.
{"formula": "Cs3GeCl7", "space_group": "P4/mbm", "property": "relaxed structure and formation energy", "method": {"name": "r²SCAN+rVV10", "program": "dft"}, "notes": ["A learned potential took the relaxation's first steps, and DFT finished it. No distortion of lower symmetry was looked for, except any that an order of spins or orbitals brings, so the crystal may be unstable against one.", "The hull is built from a list of measured and predicted phases of these elements, in the same method. Most of those were relaxed by a learned potential and then loosely by DFT, which in a few left the potential's cell as it was.", "A label such as Cs1 counts that element's sites, in the structure's order.", "The formation energy is relative to bcc Cs, diamond Ge and Cl₂ molecules.", "Our list of phases has no other structure of this formula, so none was compared.", "The gap of a halide in r²SCAN+rVV10 is typically 25 to 35% too narrow, by our tests."], "values": {"formation_energy_eV_per_atom": -1.82, "energy_above_hull_meV_per_atom": 33, "cohesive_energy_eV_per_atom": 3.24, "band_gap_eV": 2.59, "gap_is_direct": true, "least_direct_gap_eV": 2.59, "density_g_per_cm3": 3.47, "volume_Å3_per_atom": 31.32, "magnetic_order": "none", "dimensions_of_bonding": 3, "is_polar": false, "nearest_neighbours_Å": {"Ge–Cl": 2.28, "Cs–Cl": 3.42}, "neighbours": {"Cs1": "6 Cl (2 at 3.58 and 4 at 3.67 Å) [CsCl₆ octahedron; 8 more Cl at 4.25 Å]", "Cs2": "10 Cl at 3.42 to 3.60 Å", "Ge": "6 Cl (2 at 2.28 and 4 at 2.31 Å) [GeCl₆ octahedron]", "Cl1": "6 Cs (2 at 3.58 and 4 at 3.60 Å)", "Cl2": "1 Ge at 2.28 Å and 4 Cs (2 at 3.59 and 2 at 3.67 Å)", "Cl3": "1 Ge at 2.31 Å and 3 Cs (1 at 3.42 and 2 at 3.55 Å)"}, "lowest_mixture_of_other_formulas": [{"formula": "Cs2GeCl6", "space_group": "Fm-3m", "share_of_atoms": 0.818, "formation_energy_eV_per_atom": -1.744, "structure_is_from": "the Materials Project"}, {"formula": "CsCl", "space_group": "Pm-3m", "share_of_atoms": 0.182, "formation_energy_eV_per_atom": -2.341, "structure_is_from": "the Materials Project"}], "energy_above_that_mixture_meV_per_atom": 33}, "structure": {"cell": {"a": 9.81, "c": 7.16}, "sites": [["Cs", "2a", 0, 0, 0], ["Cs", "4h", 0.1793, 0.6793, 0.5], ["Ge", "2d", 0, 0.5, 0], ["Cl", "2b", 0, 0, 0.5], ["Cl", "4g", 0.1645, 0.6645, 0], ["Cl", "8k", 0.3823, 0.8823, 0.2289]], "relaxed_in": "r²SCAN+rVV10", "before_relaxation": {"source": "a calculated one from the Alexandria database", "space_group": "P4/mbm", "cell": {"a": 10.175, "c": 7.351}, "sites": [["Cs", "2a", 0, 0, 0], ["Cs", "4h", 0.1808, 0.6808, 0.5], ["Ge", "2d", 0, 0.5, 0], ["Cl", "2b", 0, 0, 0.5], ["Cl", "4g", 0.1612, 0.6612, 0], ["Cl", "8k", 0.3857, 0.8857, 0.2261]]}}, "notes_on_the_results": {"notes": ["No moments survive from a start with parallel spins.", "The band gap is direct, at Γ."], "on_the_method": {"known_error": "On compounds with a large volume per atom in our tests, it missed measured formation enthalpies by 0.06 eV per atom and volumes by 1.7% on average. Its competing phases and elements may have used any of our builds. Put on one zero, their energies agreed within 0.13 meV per atom in nine of ten, but about one magnetic run in fifty ended in another state."}}, "run_times": {"relaxation_and_ground_state": ["The learned potential PET-MAD, first guess at the structure, which DFT may not use (22 atoms): 17 s on 4 vCPUs (Intel Xeon).", "r²SCAN+rVV10 single point, 2 runs (22 atoms): 24 s (54 k-points) and 30 s (16 k-points, spin-polarised) on 4 vCPUs (Intel Xeon).", "r²SCAN+rVV10 relaxation (22 atoms, 16 k-points, 5 steps): 11 s on 16 vCPUs (Intel Xeon).", "r²SCAN+rVV10 single point with band energies (22 atoms, 16 k-points, bands at 31 k-points): 11 s on 16 vCPUs (Intel Xeon).", "r²SCAN+rVV10 single point with band energies (22 atoms, 16 k-points, bands at 6 k-points): 24 s on 4 vCPUs (Intel Xeon).", "Together these used 12 vCPU-minutes."]}}